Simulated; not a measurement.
{"formula": "LiBO2", "space_group": "P2_1/c", "property": "relaxed structure and ground state", "method": {"name": "BEEF-vdW", "program": "VASP 6.6.1", "in_general": "The crystal is relaxed with density functional theory in VASP, a plane-wave PAW code, using BEEF-vdW, a nonlocal van der Waals functional that was trained on molecules, solids and surfaces, with spin. DFT starts from a learned potential's guess (PET-MAD or PET-OMat) where that lies near the starting structure, and from the starting structure too where the guess goes far. A few collinear magnetic orders are tried wherever a moment survives, and the relaxation keeps the starting symmetry unless such an order lowers it. All this is at 0 K, for perfectly ordered crystals, without zero-point energy, spin–orbit coupling or a Hubbard U. VASP gives the energies, forces and stresses, and our own optimiser moves the atoms and the cell, with the stress corrected for the finite cutoff."}, "structure": {"cell": {"a": 5.687, "b": 4.403, "c": 6.703, "beta": 109.35}, "sites": [["Li", "4e", 0.0604, 0.2146, 0.1448], ["B", "4e", 0.3729, 0.6803, 0.2202], ["O", "4e", 0.1386, 0.7223, 0.665], ["O", "4e", 0.4124, 0.1389, 0.7324]], "relaxed_in": "BEEF-vdW", "starting_structure": "a measured one from the Crystallography Open Database", "before_relaxation": {"space_group": "P2_1/c", "cell": {"a": 5.838, "b": 4.348, "c": 6.449, "beta": 115.12}, "sites": [["Li", "4e", 0.0678, 0.2131, 0.1563], ["B", "4e", 0.3767, 0.6735, 0.228], ["O", "4e", 0.1452, 0.7259, 0.6831], ["O", "4e", 0.4154, 0.145, 0.7408]]}}, "values": {"volume_Å3_per_atom": 9.9, "density_g_per_cm3": 2.09, "formation_energy_eV_per_atom": -2.415, "band_gap_eV": 5.49, "least_direct_gap_eV": 5.49, "magnetic_order": "none"}, "measured": ["Measured at an unlisted temperature: a = 5.838 Å, b = 4.348 Å, c = 6.449 Å and β = 115.12° (Zachariasen, Acta Crystallographica 17, 749, 1964; COD 2310701). The relaxed volume is 6.8% larger. In the measured cell, the relaxed fractional coordinates put every atom within 0.11 Å of its measured place."], "notes_on_the_results": {"notes": ["Relaxed LiBO₂: space group P2_1/c, 16 atoms in the primitive cell, 9.90 Å³ per atom, 2.09 g/cm³", "Neighbours: Li has 5 O (4 at 1.97 to 2.01 and 1 at 2.51 Å). B has 3 O (1 at 1.33, 1 at 1.40 and 1 at 1.42 Å). O1 has 1 B at 1.33 Å and 4 Li (3 at 1.97 to 2.01 and 1 at 2.51 Å). O2 has 2 B at 1.40 and 1.42 Å (133° apart) and 1 Li at 2.00 Å. The shortest Li–Li distance is 2.63 Å and Li–B 2.65 Å.", "Formation energy: −2.415 eV per atom, from bcc Li (space group Im-3m), α-rhombohedral B (space group R-3m) and O₂ molecules.", "Magnetism: no moments survive from a start with parallel spins.", "Band gap (BEEF-vdW): 5.49 eV, direct, at Γ."]}, "run_times": {"this_calculation": ["VASP, BEEF-vdW single point, 2 runs (16 atoms): 33 s (36 k-points, spin-polarised, light settings) and 39 s (120 k-points) on 32 vCPUs (AMD EPYC).", "The learned potential PET-OMat, finite-difference Hessian to precondition DFT's relaxation, 2 runs (16 atoms): 8 to 9 s each on 4 vCPUs (Intel Xeon).", "VASP, BEEF-vdW relaxation, 2 runs (16 atoms, 36 k-points): 54 s (3 steps) and 2.4 min (7 steps) on 32 vCPUs (AMD EPYC).", "VASP, BEEF-vdW single point with band energies (16 atoms, 60 k-points, bands at 140 k-points): 65 s on 32 vCPUs (AMD EPYC).", "Together these used 3.0 vCPU-hours."]}}